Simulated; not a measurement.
{"formula": "CrCo5P", "space_group": "P4/mmm", "property": "Bader charges", "method": {"name": "r²SCAN, with Bader's analysis of the density", "program": "our DFT code", "known_error": "In our tests on over 100 crystals, our DFT code's and VASP's mean charges of an element differed by 0.01 e in the median, and by about 0.3 e at most, in perchlorates, where our DFT code's match a calculation with all the electrons."}, "notes": ["A Bader charge is not an oxidation state: in a salt it's usually smaller, and in an alloy it also counts how the atoms share the space.", "Our own script averages the atoms' charges, and gives any maximum of the density on a bond between two like atoms of a non-metal or metalloid to those atoms.", "Electrons between the atoms, as in an electride, count as an atom's unless the density has a maximum there.", "The remaining notes are on the crystal's structure and ground state.", "r²SCAN puts the magnetic metals Cr, Fe and Co too low in energy beside many of their compounds, so one that has been made can seem unstable, most of all where that element is among its competing phases.", "r²SCAN can give a metal moments that are too large, or that the real one lacks, and can choose the wrong order."], "caution": "The crystal's structure or ground state is in some doubt; see the notes after the results.", "values": {"mean_charges_e": {"Cr": 0.78, "Co": -0.07, "P": -0.45}, "mean_basin_volumes_Å3": {"Cr": 9.6, "Co": 11.0, "P": 12.4}}, "structure": {"cell": {"a": 3.589, "c": 5.978}, "sites": [["Cr", "1a", 0, 0, 0], ["Co", "1c", 0.5, 0.5, 0], ["Co", "4i", 0, 0.5, 0.2822], ["P", "1d", 0.5, 0.5, 0.5]], "relaxed_in": "r²SCAN", "starting_structure": "a calculated one from the Alexandria database"}, "ground_state": {"method": "r²SCAN", "program": "our DFT code", "energy_above_hull_meV_per_atom": 226, "magnetic_order": "ferrimagnetic", "kind_of_order_is_decided_in_this_method": false}, "notes_on_the_results": {"notes": ["The remaining notes are on the crystal's structure and ground state.", "The magnetic order is undecided, since the lowest states are too close to rank with confidence."]}, "run_times": {"this_property": ["Our DFT code, r²SCAN single point with Bader charges (7 atoms, 1,176 k-points, spin-polarised): 84 s on 4 vCPUs (AMD EPYC)."]}}